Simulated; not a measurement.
{"material": "amorphous SiO₂/largely crystalline HfO₂ with an oxide layer of 50% Ca and 50% La", "family": "dipole layers between amorphous silica and largely crystalline hafnia", "design": {"dopant": "Ca", "codopant": "La", "share": 50}, "added_cations_1e14_per_cm2": {"Ca": 3.63, "La": 3.63}, "method": "Learned potentials made this structure. NEP89 quenched the two films, and PET-MAD relaxed them, and then, with every mass set to 25 u, melted the middle of the stack at 5000 K, held it at 3200 K for 4.5 ps, cooled it to 1400 K in 9 ps and then to 100 K, and relaxed it. r²SCAN at 500 eV (PAW, Γ point, dipole correction) then relaxed it for up to 12 steps, towards 0.12 eV/Å. Atoms tagged 0 stayed where the potentials put them, and those tagged 2 moved as one body. The undoped stacks' and crystalline oxides' values were calculated beforehand in the DFT code, with the same PAW files. A threshold shift is the vacuum step of a blank, which is the same stack with a layer of HfO₂, less this stack's.", "check_against_measurements": "This method missed its check: for six elements, differences between mean shifts were 0.32 V off, where 0.25 was allowed and predicting no change gives 0.44. That supports a large change's direction, and not its size. The other quantities are unchecked. No measured shift was compared for Ca.", "limits": "There is no silicon channel, gate metal or fixed charge, and the layer was put at the interface by hand. The potentials have no explicit long-range electrostatics. PET-MAD's energies favour large dipoles more than r²SCAN's do, so it probably exaggerates differences between layers. The slab's free faces can set its gap. The melt's height is fixed by an assumed volume for each oxide, which the added thickness mostly repeats.", "note": "This is one small glass. Its step scatters from glass to glass by 0.6 to 1.2 V, depending on the layer, so only the mean of many is a prediction. A state's shares are as the DFT code divides it among the atoms, and another division would give other shares.", "zero_of_the_shifts": "The blank only adds HfO₂ to HfO₂, which should shift nothing, yet its vacuum step lies 0.26 ± 0.05 V from that of the stack with no layer, for an unknown cause. So the zero of these shifts is unsure by about that much, and those from the blank were mostly more negative than the measured ones.", "threshold_shift_of_all_cells_V": {"mean": -0.722, "standard_error": 0.076, "cells": 127, "mean_from_the_stack_with_no_layer": -0.454}, "r2SCAN": {"vacuum_step_hafnia_less_silica_eV": -2.13, "slab_gap_eV": 3.327, "highest_filled_state_shares": {"O": 0.93, "Si": 0.03, "Hf": 0.0, "Ca": 0.0, "La": 0.04}, "lowest_empty_state_shares": {"O": 0.41, "Si": 0.0, "Hf": 0.59, "Ca": 0.0, "La": 0.0}, "threshold_shift_V": 1.164, "largest_force_left_eV_per_angstrom": 0.072, "dopants": {"Ca": {"effective_coordination_number": 5.11, "oxygen_bond_angstrom": 2.394, "share_of_its_oxygens_on_Si": 0.65, "share_of_its_oxygens_on_Hf": 0.5}, "La": {"effective_coordination_number": 5.18, "oxygen_bond_angstrom": 2.408, "share_of_its_oxygens_on_Si": 0.45, "share_of_its_oxygens_on_Hf": 0.55}}, "Si_O_Si_bridges": 39, "oxygens_on_one_Si": 18, "O_O_bonds": 0}, "HSE06_on_that_structure": {"vacuum_step_hafnia_less_silica_eV": -2.315, "slab_gap_eV": 4.327}, "structure_from_the_learned_potentials": {"cell_angstrom": [10.5, 10.5, 29.0], "elements": "O Si Si Si O O O Si O O O O O O O Si O O Si Si O O Si O O Si O O Si O Si O Si O Si O O O Si O O O O O Si Si O O O Si O O O O Si O O Si O O O O O Si O Si O Si Si Si O O O O Hf O O O Hf Hf O Hf O Hf Hf O O Hf O O O O Hf O O O O Hf Hf O O O Hf O O Hf O O O O Hf O Hf Hf O O Hf Hf Hf O O O O O O O O O Hf O O Hf Hf Hf Hf O O O O Hf O O O O O O Ca La O O O La O O Ca Ca La La O Ca O O", "tags": "000101011001010100111011011100010111100000010000100101010111101011000101121212111112222212121112122222221121222112121211212212111121221211222111111111111111111111", "positions_angstrom": [[7.743, 0.365, 5.554], [9.655, 6.299, 8.172], [7.18, 1.645, 6.429], [9.382, 3.942, 14.216], [1.966, 5.513, 5.756], [2.766, 3.919, 9.715], [10.245, 7.582, 7.387], [1.529, 9.287, 10.214], [1.009, 1.861, 11.062], [6.762, 8.245, 5.359], [7.498, 1.3, 8.007], [0.093, 10.077, 10.17], [8.402, 5.485, 7.522], [7.317, 10.102, 10.108], [0.429, 5.288, 8.094], [6.423, 8.758, 16.917], [3.124, 0.401, 6.78], [3.268, 7.054, 7.518], [0.189, 6.634, 10.897], [2.548, 4.583, 11.17], [6.221, 4.662, 10.597], [9.973, 4.476, 5.802], [5.28, 5.885, 11.043], [6.238, 9.878, 12.408], [5.882, 6.712, 7.347], [1.035, 5.254, 16.131], [1.19, 0.418, 20.18], [6.728, 1.896, 11.629], [1.796, 0.036, 7.65], [5.55, 1.588, 6.229], [4.544, 6.226, 8.105], [1.269, 7.716, 10.397], [3.195, 3.532, 8.197], [9.446, 6.513, 9.766], [1.149, 2.5, 12.513], [10.321, 5.062, 14.984], [6.669, 7.169, 17.048], [1.057, 1.199, 8.545], [6.973, 10.341, 8.556], [4.412, 6.795, 5.22], [4.245, 4.676, 7.722], [9.366, 8.758, 5.368], [4.045, 2.17, 8.305], [6.077, 6.764, 12.161], [7.913, 9.271, 5.948], [8.308, 4.665, 6.125], [7.144, 5.593, 5.321], [2.264, 9.379, 8.696], [2.386, 3.523, 12.401], [2.872, 6.86, 5.94], [5.365, 10.351, 8.198], [4.799, 6.632, 9.645], [7.734, 9.245, 7.597], [8.654, 0.163, 12.33], [6.051, 6.814, 5.735], [9.263, 2.046, 9.862], [7.751, 3.126, 6.099], [7.212, 0.39, 11.591], [5.852, 8.859, 15.392], [2.266, 9.823, 11.618], [1.626, 6.704, 15.752], [1.903, 3.441, 7.185], [2.082, 4.019, 15.998], [0.908, 4.65, 6.662], [1.072, 5.294, 11.101], [1.81, 10.163, 13.187], [0.64, 10.018, 6.679], [0.274, 8.526, 6.188], [4.538, 0.976, 7.347], [0.104, 1.214, 9.875], [1.712, 7.989, 5.55], [4.625, 5.609, 15.526], [8.93, 2.752, 15.178], [2.153, 5.738, 21.959], [7.102, 2.652, 16.146], [10.126, 2.243, 21.752], [10.136, 9.144, 18.653], [2.154, 9.239, 21.962], [8.08, 2.288, 19.889], [10.217, 5.559, 19.455], [3.178, 2.411, 17.912], [4.835, 2.389, 19.475], [5.154, 2.58, 15.373], [3.619, 9.237, 23.359], [6.284, 0.494, 22.257], [7.399, 2.246, 21.96], [4.871, 5.744, 21.775], [6.284, 7.492, 22.258], [5.624, 3.322, 17.805], [4.914, 0.491, 23.732], [3.64, 0.676, 19.707], [7.73, 3.994, 23.776], [1.553, 9.106, 19.277], [8.894, 4.054, 19.465], [3.465, 7.954, 19.699], [7.396, 9.244, 21.962], [7.335, 0.726, 15.15], [3.619, 2.237, 23.359], [8.876, 2.243, 23.34], [10.168, 7.493, 23.707], [7.728, 0.496, 23.775], [10.125, 5.742, 21.752], [3.618, 5.738, 23.357], [4.871, 9.243, 21.776], [1.18, 7.06, 20.006], [8.938, 10.238, 14.291], [2.471, 7.487, 23.776], [6.209, 0.724, 20.102], [2.471, 3.988, 23.775], [4.915, 7.489, 23.732], [1.04, 0.488, 22.24], [10.275, 3.242, 12.984], [4.804, 9.485, 19.663], [1.039, 3.988, 22.237], [7.962, 1.894, 17.869], [2.471, 0.487, 23.78], [1.849, 2.204, 19.381], [8.876, 5.742, 23.34], [4.055, 3.989, 16.49], [8.819, 0.426, 19.854], [10.17, 3.989, 23.708], [6.396, 8.061, 20.034], [10.167, 0.492, 23.708], [4.915, 3.991, 23.733], [8.419, 8.364, 14.262], [4.872, 2.244, 21.776], [0.484, 1.682, 18.019], [0.337, 5.356, 17.607], [8.295, 8.877, 19.719], [8.756, 6.939, 19.451], [2.154, 2.236, 21.961], [3.072, 5.782, 19.869], [1.039, 7.489, 22.237], [8.875, 9.242, 23.34], [9.446, 0.406, 17.745], [7.398, 5.743, 21.96], [0.404, 9.484, 13.569], [6.433, 3.601, 20.179], [7.729, 7.492, 23.774], [6.284, 3.993, 22.258], [10.124, 9.242, 21.752], [1.562, 1.3, 13.529], [7.339, 4.635, 16.303], [1.168, 4.136, 20.075], [5.114, 9.289, 17.73], [8.16, 4.668, 13.445], [1.803, 0.799, 16.2], [6.604, 6.292, 14.661], [2.972, 9.894, 14.292], [3.713, 5.597, 18.061], [3.611, 3.822, 20.12], [6.891, 5.411, 18.46], [3.8, 5.471, 11.65], [10.116, 0.045, 15.937], [7.868, 8.116, 11.867], [0.017, 7.375, 14.255], [8.095, 3.629, 11.109], [5.217, 0.286, 14.188], [2.218, 9.453, 17.538], [3.512, 7.604, 16.553], [9.85, 6.998, 12.185], [7.706, 9.46, 17.737]]}, "structure_after_r2SCAN": {"cell_angstrom": [10.5, 10.5, 29.0], "elements": "O Si Si Si O O O Si O O O O O O O Si O O Si Si O O Si O O Si O O Si O Si O Si O Si O O O Si O O O O O Si Si O O O Si O O O O Si O O Si O O O O O Si O Si O Si Si Si O O O O Hf O O O Hf Hf O Hf O Hf Hf O O Hf O O O O Hf O O O O Hf Hf O O O Hf O O Hf O O O O Hf O Hf Hf O O Hf Hf Hf O O O O O O O O O Hf O O Hf Hf Hf Hf O O O O Hf O O O O O O Ca La O O O La O O Ca Ca La La O Ca O O", "tags": "000101011001010100111011011100010111100000010000100101010111101011000101121212111112222212121112122222221121222112121211212212111121221211222111111111111111111111", "positions_angstrom": [[7.743, 0.365, 5.554], [9.655, 6.299, 8.172], [7.18, 1.645, 6.429], [9.23, 3.488, 14.107], [1.966, 5.513, 5.756], [2.727, 3.838, 9.712], [10.245, 7.582, 7.387], [1.491, 9.151, 10.152], [1.062, 1.637, 11.04], [6.762, 8.245, 5.359], [7.498, 1.3, 8.007], [0.063, 9.946, 10.083], [8.402, 5.485, 7.522], [7.321, 9.98, 10.062], [0.429, 5.288, 8.094], [6.197, 8.227, 16.669], [3.124, 0.401, 6.78], [3.268, 7.054, 7.518], [0.156, 6.5, 10.872], [2.467, 4.436, 11.179], [5.958, 4.372, 10.429], [9.973, 4.476, 5.802], [5.177, 5.662, 10.972], [6.218, 9.538, 12.284], [5.882, 6.712, 7.347], [0.888, 4.742, 15.944], [0.905, -0.253, 19.925], [6.592, 1.624, 11.664], [1.796, 0.036, 7.65], [5.55, 1.588, 6.229], [4.544, 6.226, 8.105], [1.217, 7.574, 10.308], [3.195, 3.532, 8.197], [9.388, 6.473, 9.758], [1.148, 2.247, 12.498], [10.085, 4.64, 14.917], [6.398, 6.637, 16.843], [1.057, 1.199, 8.545], [6.973, 10.341, 8.556], [4.412, 6.795, 5.22], [4.245, 4.676, 7.722], [9.366, 8.758, 5.368], [4.045, 2.17, 8.305], [6.1, 6.413, 12.081], [7.913, 9.271, 5.948], [8.308, 4.665, 6.125], [7.144, 5.593, 5.321], [2.264, 9.379, 8.696], [2.313, 3.362, 12.402], [2.872, 6.86, 5.94], [5.365, 10.351, 8.198], [4.777, 6.579, 9.659], [7.734, 9.245, 7.597], [8.606, -0.061, 12.27], [6.051, 6.814, 5.735], [9.252, 1.904, 9.898], [7.751, 3.126, 6.099], [7.16, 0.151, 11.566], [5.647, 8.302, 15.14], [2.237, 9.61, 11.566], [1.51, 6.179, 15.585], [1.903, 3.441, 7.185], [1.897, 3.488, 15.749], [0.908, 4.65, 6.662], [0.999, 5.142, 11.078], [1.702, 9.866, 13.108], [0.64, 10.018, 6.679], [0.274, 8.526, 6.188], [4.538, 0.976, 7.347], [0.1, 1.09, 9.86], [1.712, 7.989, 5.55], [4.444, 5.062, 15.293], [8.739, 2.245, 14.993], [1.858, 5.047, 21.688], [6.9, 2.125, 15.977], [9.831, 1.552, 21.481], [9.869, 8.502, 18.413], [1.859, 8.547, 21.691], [7.862, 1.671, 19.664], [9.939, 4.927, 19.219], [2.945, 1.715, 17.634], [4.593, 1.688, 19.18], [5.0, 2.074, 15.09], [3.324, 8.546, 23.088], [5.989, -0.197, 21.986], [7.104, 1.554, 21.689], [4.576, 5.052, 21.504], [5.989, 6.801, 21.987], [5.39, 2.664, 17.541], [4.619, -0.2, 23.461], [3.352, 0.007, 19.469], [7.434, 3.303, 23.505], [1.273, 8.433, 19.041], [8.616, 3.451, 19.231], [3.193, 7.243, 19.421], [7.101, 8.553, 21.691], [7.127, 0.207, 15.081], [3.324, 1.546, 23.088], [8.581, 1.551, 23.069], [9.873, 6.802, 23.436], [7.433, -0.196, 23.504], [9.83, 5.05, 21.481], [3.323, 5.046, 23.086], [4.576, 8.552, 21.505], [0.887, 6.409, 19.794], [8.774, 9.866, 14.178], [2.176, 6.796, 23.504], [5.913, 0.006, 19.848], [2.176, 3.296, 23.504], [4.62, 6.798, 23.461], [0.744, -0.204, 21.969], [10.226, 2.885, 12.938], [4.498, 8.805, 19.394], [0.744, 3.296, 21.966], [7.755, 1.298, 17.677], [2.176, -0.204, 23.509], [1.645, 1.539, 19.161], [8.581, 5.05, 23.069], [3.871, 3.435, 16.206], [8.541, -0.223, 19.65], [9.874, 3.298, 23.437], [6.106, 7.381, 19.753], [9.872, -0.199, 23.437], [4.62, 3.3, 23.462], [8.29, 7.999, 14.124], [4.577, 1.553, 21.505], [0.225, 1.128, 17.846], [0.288, 4.802, 17.461], [8.02, 8.246, 19.458], [8.482, 6.304, 19.179], [1.859, 1.545, 21.69], [2.758, 5.058, 19.58], [0.744, 6.797, 21.966], [8.58, 8.551, 23.069], [9.228, -0.187, 17.564], [7.103, 5.052, 21.689], [0.279, 9.215, 13.424], [6.161, 2.91, 19.922], [7.434, 6.801, 23.503], [5.989, 3.302, 21.987], [9.829, 8.551, 21.481], [1.594, 1.015, 13.485], [7.137, 4.111, 16.175], [0.91, 3.491, 19.831], [4.876, 8.76, 17.466], [8.026, 4.228, 13.319], [1.658, 0.264, 16.063], [6.474, 5.809, 14.482], [2.798, 9.458, 14.245], [3.626, 4.929, 17.86], [3.331, 3.099, 19.833], [6.54, 4.861, 18.281], [3.699, 5.364, 11.648], [9.974, -0.521, 15.802], [7.817, 7.825, 11.714], [-0.09, 7.09, 14.246], [7.87, 3.385, 11.006], [5.024, -0.172, 14.003], [2.0, 8.833, 17.355], [3.403, 7.067, 16.278], [9.814, 6.799, 12.169], [7.47, 8.891, 17.505]]}, "run_times": ["melt and quench of 2 cells with the learned potential PET-MAD, 64 runs (162 atoms): 2,109 to 5,651 s each on 4 vCPUs (AMD EPYC, Intel Xeon).", "r²SCAN relaxation, 128 runs (162 atoms): 99 to 1,797 s each on 16 vCPUs (AMD EPYC, Intel Xeon).", "HSE06 single point, 4 runs (162 atoms): 420 to 709 s each on 16 vCPUs (AMD EPYC)."]}